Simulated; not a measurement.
{"property": "hyperfine couplings of a paramagnetic defect, as ESR and ENDOR would see them", "host": "polar orthorhombic HfO₂", "formula": "HfO2", "defect": "Zr on a site of Hf next to an interstitial O", "symbol": "Zr_Hf–O_i", "charge": 1, "spin_S": "1/2", "method": "Every coupling is calculated by DFT, and not measured, in the plane-wave PAW program VASP 6.6.1 (a patched build), with the tensors as in Szász, Hornos, Marsman and Gali (Phys. Rev. B 88, 075202). Each is under its method's name: the screened hybrid HSE06; DD-PBE0, an unscreened hybrid with a share of 1/ε∞ = 0.212 of exact exchange (with ε∞ from r²SCAN in our DFT code); the meta-GGA r²SCAN; or the GGA PBEsol. With less exact exchange a trapped carrier tends to spread further. The cell has 144 sites, on r²SCAN's lattice from our DFT code, with the Γ point alone, a cutoff of 400 eV and the PAW files Hf_sv, O and Zr_sv_GW. The starting structure and the spin came from an earlier search over sites, shapes and spins, in r²SCAN and HSE06 in our DFT code. HSE06 relaxed it at that spin, aiming at forces under 0.05 eV/Å. Each method was then made self-consistent at that one structure and spin, from HSE06's orbitals. The contact term includes VASP's perturbative term for the core's polarisation at O, which VASP finds with a GGA's potential in every method. It leaves out the frozen core's polarisation at Hf and Zr. No quadrupole coupling is given for Hf, as the field gradient there depends too much on the PAW file or on spin–orbit coupling. The calculation is scalar-relativistic, with no spin–orbit coupling, and so has no g shift and no orbital term. It has no vibrations either. Nuclear spins, moments and abundances are from EasySpin's table, after Stone (IAEA INDC(NDS)-0658 and 0650).", "lab_check": "For nuclei other than transition-metal guests' own, the method passed its check against 73 measured couplings of 45 centres: HSE06's median error in a coupling's size was 7%, with 65 within 30%. DD-PBE0's was 7%, r²SCAN's 10% and PBEsol's 19%. HSE06's median error in 16 measured quadrupole couplings' sizes was 8%, and 58 of 71 centres had the point group of their source's model. Signs weren't checked, and many of the measured values were read from abstracts or from others' tables. Another 8 measured centres have no finished calculation.", "known_error": "In tests in HSE06 on a few centres, the largest coupling of the atom with the most spin changed by up to 7% in a cell twice as large (5 centres, in SiC, AlN, Si₃N₄ and HfO₂), by up to 3% with a higher cutoff and finer grids (9 centres), and by under 1% when relaxed further (10). In the first two of those tests, weaker couplings changed by up to 11% and 6%. All of those were at the Γ point. For five more centres in smaller cells of InGaZnO₄, In₂O₃ and ZnO, three of them at a mean-value point, the higher cutoff and finer grids changed none by over 4%. In narrower gaps the spin reaches further, and the errors are larger: for Se⁺ in Si, in PBEsol, 512 sites on a mesh changed the nearest Si's coupling by about 20%, and a weaker one by over a factor of two. Each PAW file was tested on a few small radicals or free ions, against all-electron X2C in PySCF in the same functional, with the coupling's operator by our own code. Each isotope below has VASP's error in a for the worst test with s-like spin, and for the worst with pure p or d spin, whose a comes from polarisation alone, where there was such a test. Those errors are percentages of the all-electron HSE06 value, and a positive one lies on the side away from zero. With p or d spin, much of r²SCAN's and PBEsol's difference from HSE06 in a is this error in the core's treatment, so b and the atoms' spins compare the functionals more fairly. The field gradients weren't tested in that way. Quadrupole couplings of B, Zn, Ga, Ge and In may be somewhat off. Searching 61 defects again, with three times the random moves, found a lower state at 7 of their 183 stable charges (4%).", "definitions": "Couplings are for H = S·A·I, with the state's whole spin S, and include the sign of the isotope's magnetic moment. The isotropic part a is the contact term. The axial part b is half of the dipolar principal value of largest size, so an axial tensor has a + 2b along its axis and a − b across it. At g = 2, 28.0 MHz splits a line by 1 mT. Vzz is the electric field gradient's principal value of largest size, and η is |Vxx − Vyy|/|Vzz|. In the methods other than HSE06, b and Vzz are from the principal values whose axes lie nearest to HSE06's. An atom's spin is the net spin, in electrons, of all the space that is nearer to it than to any other atom, so a vacancy's is shared among its neighbours. The parts by angular momentum are those within its PAW sphere, which misses much of a diffuse orbital and can take in some of a neighbour's. Places are in Å from the defect's middle. They and the axes are in the Cartesian frame of the primitive cell below. A small v is a vacancy.", "notes": ["In the search this charge was never the lowest, at any Fermi level in the gap, so it would be seen only out of equilibrium, as after light or irradiation.", "A small a of Zr is rough, and wasn't used in finding the point group. The couplings were calculated with VASP's fine grid doubled. ", "In the search for starts this host's cell held electrons even around isovalent Zr, so a weakly held electron may be partly the host's own."], "structure_in_HSE06": {"in_words": "One Zr lies on a 7-fold site of Hf, with 8 O at 2.05 to 2.30 Å. One O lies 0.74 Å from a 3-fold site of O, with 1 O at 1.31 Å, 1 Hf at 2.14 Å and 1 Zr at 2.20 Å. Those two atoms are 2.20 Å apart. Of the host's other atoms, these have drawn together: Hf–O from 3.42 to 2.84 Å. Of the host's other atoms, these have drawn apart: Hf–O from 2.14 to 3.02 Å.", "atoms_as_element_x_y_z_spin": ["O -0.11 -0.41 -0.87 0.49", "Zr 0.57 1.15 0.52 -0.01", "O -0.46 -0.74 0.35 0.36", "O 1.74 2.36 1.70 0.00", "O -0.93 1.94 1.72 0.00", "O 1.57 2.35 -0.87 0.00", "Hf 0.16 -1.91 -2.37 0.00", "O 1.00 -0.01 2.32 0.02", "O 2.23 -0.03 -0.26 0.04", "O -1.12 1.93 -0.84 0.01", "O 1.07 -0.16 -2.96 0.00", "O -1.60 -0.79 -2.90 0.04", "O -1.13 -2.95 -0.91 0.00", "O 1.47 -2.70 -0.92 0.00", "O -2.96 -0.13 -0.32 0.01"]}, "spin_on_all_atoms_by_element": {"HSE06": {"Hf": -0.01, "O": 1.01, "Zr": -0.01}, "DD-PBE0": {"Hf": 0.0, "O": 1.01, "Zr": -0.01}, "r²SCAN": {"Hf": -0.01, "O": 1.01, "Zr": -0.01}, "PBEsol": {"Hf": 0.0, "O": 1.0, "Zr": -0.01}}, "isotopes": {"¹⁷O": {"I": "5/2", "γ/2π_MHz/T": -5.774, "Q_barn": -0.0256, "natural_abundance_percent": 0.038, "tests_on_radicals": {"with s-like spin": {"all_electron_a_in_HSE06_MHz": -275, "VASP's_error_percent": {"HSE06": 3, "r²SCAN": 15, "PBEsol": 6}}, "with pure p spin": {"all_electron_a_in_HSE06_MHz": -58.8, "VASP's_error_percent": {"HSE06": 5, "r²SCAN": 69, "PBEsol": 19}}, "VASP's_error_in_b_in_HSE06_percent": 2}}, "⁹¹Zr": {"I": "5/2", "γ/2π_MHz/T": -3.975, "Q_barn": -0.176, "natural_abundance_percent": 11.22, "tests_on_radicals": {"with pure d spin": {"all_electron_a_in_HSE06_MHz": 241, "VASP's_error_percent": {"HSE06": 16, "r²SCAN": 58}}, "with s-like spin": {"all_electron_a_in_HSE06_MHz": -255, "VASP's_error_percent": {"HSE06": -12, "r²SCAN": -9, "PBEsol": -10}}, "VASP's_error_in_b_in_HSE06_percent": 0}}, "¹⁷⁷Hf": {"I": "7/2", "γ/2π_MHz/T": 1.728, "Q_barn": 3.37, "natural_abundance_percent": 18.6, "tests_on_radicals": {"with pure d spin": "none", "with s-like spin": {"all_electron_a_in_HSE06_MHz": 511, "VASP's_error_percent": {"HSE06": 10, "r²SCAN": 10, "PBEsol": 12}}, "VASP's_error_in_b_in_HSE06_percent": -7}}}, "about_the_shells": "No symmetry was imposed on the runs. The approximate point group has those of the crystal's operations that keep the nearby atoms within 0.07 Å (0.2 Å in a flexible network, if its bonds match), and the main spins and their couplings within 15%, in HSE06 or on a mesh if one was run. Spins and tensors are averaged over it, since the supercell and its k-point often have less symmetry than the defect. Where they split like nuclei by more than that, the group found is too low. A shell is the nuclei of one element that lie about as far from the defect's middle and whose principal values match within about 5% of the largest, by symmetry or by chance. Its values are their mean, and its place, neighbours and axis are those of one of them. Only the defect's own atoms, those with the most spin and the most strongly coupled are given, and none that lies nearly as close to the defect's image in the next cell. The values are for one frozen structure, whose spin can be gathered on fewer atoms than ESR finds. A real centre that hops or tunnels between like distortions shows their average, and one on another of the host's sites may differ.", "approximate_point_group": "C1", "shells": [{"nucleus": "¹⁷O", "count": 1, "role": "the defect's own and the one with the most spin in HSE06", "place_Å": "-0.11 -0.41 -0.87", "neighbours": "1 O at 1.31 Å, 1 Hf at 2.14 Å and 1 Zr at 2.20 Å", "spin_on_each_atom": {"HSE06": 0.492, "DD-PBE0": 0.482, "r²SCAN": 0.439, "PBEsol": 0.393}, "spin_in_its_sphere_in_HSE06": {"s": 0.008, "p": 0.426}, "isotropic_a_MHz": {"HSE06": -44.5, "DD-PBE0": -39.7, "r²SCAN": -60.6, "PBEsol": -18.4}, "core's_part_of_a_in_HSE06_MHz": 75.1, "axial_b_MHz": {"HSE06": -89.6, "DD-PBE0": -87.7, "r²SCAN": -80.3, "PBEsol": -69.6}, "principal_values_in_HSE06_MHz": [-224, 46.6, 43.7], "axis_of_b_in_HSE06": "0.93 -0.33 0.19", "quadrupole_coupling_eQVzz/h_MHz": {"HSE06": -12.8, "DD-PBE0": -12.9, "r²SCAN": -13.3, "PBEsol": -13.0}, "η_in_HSE06": 0.98}, {"nucleus": "¹⁷O", "count": 1, "role": "the defect's own", "place_Å": "-0.46 -0.74 0.35", "from_the_nearest_atom_with_the_most_spin_Å": 1.31, "neighbours": "1 O at 1.31 Å, 1 Zr at 2.16 Å and 2 Hf at 2.19 to 2.84 Å", "spin_on_each_atom": {"HSE06": 0.357, "DD-PBE0": 0.352, "r²SCAN": 0.317, "PBEsol": 0.293}, "spin_in_its_sphere_in_HSE06": {"s": 0.006, "p": 0.299}, "isotropic_a_MHz": {"HSE06": -31.8, "DD-PBE0": -28.2, "r²SCAN": -41.2, "PBEsol": -12.6}, "core's_part_of_a_in_HSE06_MHz": 53.2, "axial_b_MHz": {"HSE06": -65.4, "DD-PBE0": -64.1, "r²SCAN": -57.7, "PBEsol": -51.0}, "principal_values_in_HSE06_MHz": [-163, 35.7, 31.6], "axis_of_b_in_HSE06": "0.89 -0.42 0.16", "quadrupole_coupling_eQVzz/h_MHz": {"HSE06": -14.4, "DD-PBE0": -14.4, "r²SCAN": -14.6, "PBEsol": -13.9}, "η_in_HSE06": 0.66}, {"nucleus": "⁹¹Zr", "count": 1, "role": "the defect's own", "place_Å": "0.57 1.15 0.52", "from_the_nearest_atom_with_the_most_spin_Å": 2.2, "neighbours": "8 O at 2.05 to 2.30 Å", "spin_on_each_atom": {"HSE06": -0.009, "DD-PBE0": -0.008, "r²SCAN": -0.008, "PBEsol": -0.006}, "spin_in_its_sphere_in_HSE06": {"s": -0.001, "p": -0.001, "d": -0.006}, "isotropic_a_MHz": {"HSE06": 5.27, "DD-PBE0": 5.01, "r²SCAN": 5.41, "PBEsol": 4.66}, "axial_b_MHz": {"HSE06": 0.36, "DD-PBE0": 0.36, "r²SCAN": 0.4, "PBEsol": 0.39}, "principal_values_in_HSE06_MHz": [5.99, 5.0, 4.81], "axis_of_b_in_HSE06": "-0.22 0.05 0.97", "quadrupole_coupling_eQVzz/h_MHz": {"HSE06": 36.8, "DD-PBE0": 36.7, "r²SCAN": 35.5, "PBEsol": 36.2}, "η_in_HSE06": 0.51}, {"nucleus": "¹⁷O", "count": 1, "place_Å": "-1.60 -0.79 -2.90", "from_the_nearest_atom_with_the_most_spin_Å": 2.54, "neighbours": "3 Hf at 2.06 to 2.15 Å", "spin_on_each_atom": {"HSE06": 0.035, "DD-PBE0": 0.037, "r²SCAN": 0.047, "PBEsol": 0.051}, "spin_in_its_sphere_in_HSE06": {"s": 0.001, "p": 0.032}, "isotropic_a_MHz": {"HSE06": -8.49, "DD-PBE0": -8.25, "r²SCAN": -10.7, "PBEsol": -7.04}, "core's_part_of_a_in_HSE06_MHz": 5.08, "axial_b_MHz": {"HSE06": -6.28, "DD-PBE0": -6.56, "r²SCAN": -7.95, "PBEsol": -8.2}, "principal_values_in_HSE06_MHz": [-21.0, -2.29, -2.13], "axis_of_b_in_HSE06": "0.59 0.14 0.80", "quadrupole_coupling_eQVzz/h_MHz": {"HSE06": 2.48, "DD-PBE0": 2.44, "r²SCAN": 2.37, "PBEsol": 2.22}, "η_in_HSE06": 0.3}, {"nucleus": "¹⁷O", "count": 1, "place_Å": "2.23 -0.03 -0.26", "from_the_nearest_atom_with_the_most_spin_Å": 2.44, "neighbours": "2 Hf at 2.04 to 2.15 Å and 1 Zr at 2.18 Å", "spin_on_each_atom": {"HSE06": 0.042, "DD-PBE0": 0.046, "r²SCAN": 0.064, "PBEsol": 0.072}, "spin_in_its_sphere_in_HSE06": {"s": 0.001, "p": 0.037}, "isotropic_a_MHz": {"HSE06": -5.08, "DD-PBE0": -4.87, "r²SCAN": -8.48, "PBEsol": -3.83}, "core's_part_of_a_in_HSE06_MHz": 6.11, "axial_b_MHz": {"HSE06": -7.55, "DD-PBE0": -8.07, "r²SCAN": -10.8, "PBEsol": -11.3}, "principal_values_in_HSE06_MHz": [-20.2, 2.65, 2.29], "axis_of_b_in_HSE06": "0.86 0.25 0.44", "quadrupole_coupling_eQVzz/h_MHz": {"HSE06": 1.42, "DD-PBE0": 1.33, "r²SCAN": 1.07, "PBEsol": 0.98}, "η_in_HSE06": 0.79}, {"nucleus": "¹⁷O", "count": 1, "place_Å": "1.00 -0.01 2.32", "from_the_nearest_atom_with_the_most_spin_Å": 3.4, "neighbours": "2 Hf at 2.06 to 2.10 Å and 1 Zr at 2.18 Å", "spin_on_each_atom": {"HSE06": 0.021, "DD-PBE0": 0.022, "r²SCAN": 0.029, "PBEsol": 0.033}, "spin_in_its_sphere_in_HSE06": {"s": 0.001, "p": 0.019}, "isotropic_a_MHz": {"HSE06": -4.18, "DD-PBE0": -4.1, "r²SCAN": -5.85, "PBEsol": -3.76}, "core's_part_of_a_in_HSE06_MHz": 3.02, "axial_b_MHz": {"HSE06": -3.83, "DD-PBE0": -4.05, "r²SCAN": -5.04, "PBEsol": -5.37}, "principal_values_in_HSE06_MHz": [-11.8, -0.38, -0.33], "axis_of_b_in_HSE06": "0.38 0.39 0.84", "quadrupole_coupling_eQVzz/h_MHz": {"HSE06": 1.77, "DD-PBE0": 1.74, "r²SCAN": 1.67, "PBEsol": 1.6}, "η_in_HSE06": 0.61}, {"nucleus": "¹⁷O", "count": 1, "place_Å": "-1.12 1.93 -0.84", "from_the_nearest_atom_with_the_most_spin_Å": 2.55, "neighbours": "3 Hf at 2.12 to 2.21 Å and 1 Zr at 2.30 Å", "spin_on_each_atom": {"HSE06": 0.014, "DD-PBE0": 0.015, "r²SCAN": 0.018, "PBEsol": 0.02}, "spin_in_its_sphere_in_HSE06": {"s": 0.001, "p": 0.013}, "isotropic_a_MHz": {"HSE06": -3.77, "DD-PBE0": -3.71, "r²SCAN": -4.57, "PBEsol": -3.42}, "core's_part_of_a_in_HSE06_MHz": 2.05, "axial_b_MHz": {"HSE06": -2.82, "DD-PBE0": -2.92, "r²SCAN": -3.47, "PBEsol": -3.52}, "principal_values_in_HSE06_MHz": [-9.41, -1.04, -0.87], "axis_of_b_in_HSE06": "-0.14 0.98 0.14", "quadrupole_coupling_eQVzz/h_MHz": {"HSE06": -1.22, "DD-PBE0": -1.22, "r²SCAN": -1.19, "PBEsol": -1.14}, "η_in_HSE06": 0.52}, {"nucleus": "¹⁷⁷Hf", "count": 1, "place_Å": "-2.18 -1.77 -4.70", "from_the_nearest_atom_with_the_most_spin_Å": 4.56, "neighbours": "7 O at 2.03 to 2.25 Å", "spin_on_each_atom": {"HSE06": 0.002, "DD-PBE0": 0.002, "r²SCAN": 0.002, "PBEsol": 0.003}, "spin_in_its_sphere_in_HSE06": {"d": 0.001}, "isotropic_a_MHz": {"HSE06": 4.98, "DD-PBE0": 5.35, "r²SCAN": 6.87, "PBEsol": 7.69}, "axial_b_MHz": {"HSE06": 0.85, "DD-PBE0": 0.91, "r²SCAN": 1.14, "PBEsol": 1.34}, "principal_values_in_HSE06_MHz": [6.68, 4.15, 4.11], "axis_of_b_in_HSE06": "0.20 0.60 0.78"}], "agreement_between_methods": {"about": "Each is against HSE06. The overlap is 1 − Σ|s − s′|/Σ(|s| + |s′|) over all atoms, and is 1 where their spins are the same. The counts and the mean are over the shells above that have a principal value of 5 MHz or more in HSE06, and the mean is of the changes' sizes, in the principal value whose axis lies nearest to that of HSE06's largest. DD-PBE0 has nearly HSE06's share of exact exchange in this host, so their agreement is little test.", "DD-PBE0": {"overlap_of_the_atoms'_spins": 0.98, "shells_with_the_same_sign_of_a": "8 of 8", "same_strongest_shell": true, "mean_change_in_the_largest_principal_value_percent": 4}, "r²SCAN": {"overlap_of_the_atoms'_spins": 0.91, "shells_with_the_same_sign_of_a": "8 of 8", "same_strongest_shell": true, "mean_change_in_the_largest_principal_value_percent": 22}, "PBEsol": {"overlap_of_the_atoms'_spins": 0.84, "shells_with_the_same_sign_of_a": "8 of 8", "same_strongest_shell": true, "mean_change_in_the_largest_principal_value_percent": 25}}, "host_crystal": {"space_group": "Pca2_1", "primitive_cell_Å": ["0.0000 5.0301 0.0000", "0.0000 0.0000 5.0588", "5.2461 0.0000 0.0000"], "supercell_matrix": [[-2, 1, -1], [1, -2, -1], [-1, -2, 1]], "nearest_image_Å": 12.4}, "run_times": ["a rough start in PBEsol or PBEsol+U, an HSE06 relaxation, and the couplings in HSE06 and then in the three other methods, in VASP (145 atoms): 13,564 s on 16 vCPUs (AMD EPYC)."]}